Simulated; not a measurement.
{"formula": "SrSc2Pd9", "space_group": "R-3m", "property": "electric field gradients and quadrupole couplings", "method": {"name": "r²SCAN", "program": "our DFT code", "known_error": "In our tests on 74 crystals, 83 quadrupole couplings of various elements lay typically 10% from the measured ones, and within 25% four times in five, though small ones can be far off."}, "notes": ["The gradients are for atoms at rest. Vzz is the tensor's principal value of largest size. A coupling is the size of eQVzz/h, for the isotope's tabulated quadrupole moment Q (Stone, IAEA, INDC(NDS)-0833, 2021). A site's number counts its element's sites in the structure's order."], "caution": "Some of these results are doubtful; see the notes after them.", "values": {"sites": {"Sr": {"Vzz_1e21_V_per_m2": 5.42, "asymmetry": 0.0, "isotope": "87Sr", "quadrupole_coupling_size_MHz": 40.0, "highest_NQR_line_MHz": 6.66}, "Sc": {"Vzz_1e21_V_per_m2": 0.63, "asymmetry": 0.0, "Vzz_axis": "along c", "isotope": "45Sc", "quadrupole_coupling_size_MHz": 3.33, "highest_NQR_line_MHz": 0.713}, "Pd1": {"Vzz_1e21_V_per_m2": -7.81, "asymmetry": 0.0, "isotope": "105Pd", "quadrupole_coupling_size_MHz": 125, "highest_NQR_line_MHz": 37.4}, "Pd2": {"Vzz_1e21_V_per_m2": -5.45, "asymmetry": 0.0, "isotope": "105Pd", "quadrupole_coupling_size_MHz": 87.0, "highest_NQR_line_MHz": 26.1}, "Pd3": {"Vzz_1e21_V_per_m2": -8.18, "asymmetry": 0.8, "isotope": "105Pd", "quadrupole_coupling_size_MHz": 131, "highest_NQR_line_MHz": 35.7}}}, "structure": {"cell": {"a": 5.313, "c": 26.209}, "sites": [["Sr", "3a", 0, 0, 0], ["Sc", "6c", 0, 0, 0.1423], ["Pd", "3b", 0, 0, 0.5], ["Pd", "6c", 0, 0, 0.3335], ["Pd", "18h", 0.164, 0.836, 0.2455]], "relaxed_in": "r²SCAN", "starting_structure": "a guess, made by putting other elements into a known structure and scaling its cell"}, "ground_state": {"method": "r²SCAN", "program": "our DFT code", "energy_above_hull_meV_per_atom": 178, "magnetic_order": "none"}, "notes_on_the_results": {"notes": ["At Sc, a coarser mesh of k-points changes the gradient by 5%.", "The gradient at Pd1, Pd2 and Pd3 is what is left of large parts that cancel. In our repeats of gradients over 0.3 × 10²¹ V/m² that passed our other checks, our DFT code's and VASP's sizes differed by over a quarter at 3 of 36 sites of Pd and 12 of 55 of Pt.", "At Sr, Pd1, Pd2 and Pd3, a coarser mesh of k-points may change the gradient by up to a quarter, or by 0.04 × 10²¹ V/m² where it is small.", "Where the asymmetry is near 1, Vzz's sign and axis say little."]}, "run_times": {"this_property": ["Our DFT code, r²SCAN single point with electric field gradients (12 atoms, 864 k-points): 9 s on 16 vCPUs (AMD EPYC).", "Our DFT code, r²SCAN single point with electric field gradients (12 atoms, 500 k-points): 43 s on 4 vCPUs (Intel Xeon).", "Together these used 5.3 vCPU-minutes."]}}